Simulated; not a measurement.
{"step": "H in the O vacancy → the vacancy + H on a nearby anion, in a cell of charge +1", "site": "a vacancy of O", "place": "6.3 Å into the amorphous InGa₃Zn₂O₈ from interface 1, amorphous InGa₃Zn₂O₈ under amorphous HfO₂", "stack": "amorphous HfO₂ on amorphous InGa₃Zn₂O₈", "series": ["the reactions of one O vacancy (at O65, a vacancy of O) in a stack of amorphous HfO₂ on amorphous InGa₃Zn₂O₈, by the reagent", "the step H in the O vacancy → the vacancy + H on a nearby anion, in a cell of charge +1, at the O vacancy of amorphous InGa₃Zn₂O₈ in a stack of amorphous HfO₂ on amorphous InGa₃Zn₂O₈, by its depth at interface 1, amorphous InGa₃Zn₂O₈ under amorphous HfO₂", "H in the O vacancy → the vacancy + H on a nearby anion, in a cell of charge +1, at the vacancy that O65 leaves in a stack of amorphous HfO₂ on amorphous InGa₃Zn₂O₈, and in stacks made from the same glass, by the channel's share of In among In and Ga"], "model": "The clean cell has 260 atoms and is 11.0 × 11.0 Å in the plane. It repeats 14 Å of amorphous InGa₃Zn₂O₈ and 12 Å of amorphous HfO₂, with no vacuum. The periodic stack has 14 Å of amorphous InGa₃Zn₂O₈ and 12 Å of amorphous HfO₂, with two abrupt interfaces and no hydrogen. Both glasses were melted and quenched together, with walls to keep their cations from mixing, on the learned potential NEP89, and then annealed on the learned potential PET-MAD, while a restraint kept the layers from polarising along the normal. This one was chosen from 8 that r²SCAN relaxed, by their energies, gaps, built-in fields and odd coordinations. It was quenched as InGaZnO₄, and Ga then replaced half of the In, evenly in depth and on the sites with fewer neighbours. r²SCAN aged it by keeping whichever of 601 local disturbances lowered it, and relaxed its atoms and its period at a fixed area. The glass rearranged on that replacement, with atoms moving by up to 2.3 Å, so a site may have other neighbours than in the InGaZnO₄ stack. It is one model of many possible local structures.", "method": "Plane-wave PAW DFT in our DFT code, with waves that fade out about a cutoff of 510 eV and end at 561, the one k-point (¼, ¼, ¼) and 0.01 eV of Gaussian smearing. A model of springs sketched routes for this step, with its possible partners and the sides from which they meet. A learned potential followed those, and proposed 4 routes. The meta-GGA r²SCAN took a single point at each one's top, and relaxed the ends of the lowest 2, with all atoms free in a fixed lattice. It ran a climbing-image nudged elastic band of five inner images on 2 of them, and the one with about the lowest top is given, with a preference for the named bonds and for low ends. The screened hybrid HSE06 then relaxed that route's ends and band again. The values in the double range-separated hybrid HISS are single points on HSE06's structures. A charge's periodic images are removed by this study's own solution of Komsa and Pasquarello's model for layered dielectrics. A band edge is the bulk's in the same functional, lined up by the potential in its layer. Every functional's start, top and end were solved with a search for lower electronic states. This is one step at one site of one model, and another mechanism can be lower. The energies have no vibrations, tunnelling or temperature.", "known_errors": "Against 10 measured activation energies of H₂'s reaction with dangling bonds and of the H's loss, with zero-point terms, HSE06 was 0.35 eV off on average (16% of their size). That missed our marks, but beat predicting no change between like cases. The others' mean misses were: HISS 0.36 eV (17%), r²SCAN 0.39 eV (18%). At the Si and Ge of a channel, its barriers counted from H₂ in the gas were on average 0.33 eV too low (21%), and its energies to free an H atom 0.48 eV too high (18%). Some of the measured barriers count from H₂ dissolved in the oxide, which could move that first error by 0.1 eV (6%) either way. Those are all in Si, SiGe, SiC or SiO₂, and no other material's, passivant's or step's energy was checked. In 162 cases drawn at random, a wider search from another seed found a top over 0.1 eV lower in r²SCAN for 11, by up to 1.05 eV (65% of its barrier). In 124 cases, VASP's r²SCAN barrier on the same structures differed by 0.01 eV on average (0.9%).", "notes": ["In r²SCAN another route's end, with the products placed otherwise, lies 0.33 eV under this one's, so the barrier from there is that much higher.", "The two paths differ in whether Ga14–O115, Ga19–O121 and Ga14–O121 change, so some of the functionals' spread may come from that."], "conventions": "The reaction energy is the end's less the start's. Each is this route's own local minimum, with the reactants or the products side by side, and their lowest form can lie well under it. Atoms keep their numbers in the clean stack, but for added ones and the site's own H, which follow those, and z runs across the layers. Each near atom is given in one periodic image, so a bond may cross the cell's edge. An IAO charge is an atom's charge in our DFT code's intrinsic atomic orbitals. This thin cell's gap is wider than the bulk's, so it can hold a carrier on atoms that it would leave in a thick layer.", "bonds_in_HSE06": {"broken": ["Ga9–H261", "Ga14–O115", "Ga17–H261", "Ga19–O121"], "formed": ["Ga9–Ga17", "Ga14–O121", "O118–H261"]}, "barrier_eV": {"HSE06": 1.13, "HISS": 1.36, "r²SCAN": 1.07}, "reverse_barrier_eV": {"HSE06": 1.11, "HISS": 1.28, "r²SCAN": 0.96}, "reaction_energy_eV": {"HSE06": 0.02, "HISS": 0.08, "r²SCAN": 0.11}, "agreement_of_the_functionals": {"spread_of_the_barrier": "0.29 eV, or 26% of HSE06's barrier", "all_give_the_reaction_energy_one_sign": true}, "paths": {"HSE06": {"distance_along_it_angstrom": [0.0, 0.67, 1.37, 1.93, 2.47, 3.03, 3.62], "uncorrected_energy_eV": [0.0, 0.24, 1.14, 0.28, 0.09, 0.08, 0.03], "lengths_angstrom": {"Ga9–Ga17": [3.09, 2.99, 2.8, 2.67, 2.6, 2.58, 2.57], "Ga9–H261": [1.78, 1.78, 2.02, 2.42, 2.74, 2.75, 2.75], "Ga14–O115": [2.21, 2.32, 2.39, 2.38, 2.44, 2.8, 3.05], "Ga14–O121": [3.05, 2.99, 2.92, 2.91, 2.85, 2.42, 2.06], "Ga17–H261": [1.7, 1.76, 2.04, 2.41, 2.71, 2.68, 2.65], "Ga19–O121": [2.28, 2.31, 2.34, 2.33, 2.36, 2.65, 2.87], "In25–H261": [3.45, 3.44, 3.37, 3.28, 3.17, 3.18, 3.19], "O118–H261": [2.83, 2.28, 1.44, 0.99, 0.97, 0.97, 0.97]}}, "r²SCAN": {"distance_along_it_angstrom": [0.0, 0.43, 0.86, 1.36, 1.81, 2.22, 2.63], "uncorrected_energy_eV": [0.0, 0.08, 0.46, 1.08, 0.43, 0.17, 0.13], "lengths_angstrom": {"Ga9–Ga17": [3.09, 3.05, 2.93, 2.81, 2.69, 2.62, 2.59], "Ga9–H261": [1.77, 1.76, 1.8, 2.0, 2.31, 2.59, 2.74], "Ga17–H261": [1.69, 1.71, 1.81, 2.05, 2.34, 2.58, 2.73], "In25–H261": [3.43, 3.42, 3.39, 3.34, 3.29, 3.2, 3.14], "O118–H261": [2.81, 2.52, 2.05, 1.45, 1.01, 0.98, 0.97]}}}, "hydrogen's_vibrations_in_r²SCAN": {"moving_atoms_with_all_others_held": ["H261"], "harmonic_modes_per_cm": {"start": [667, 1059, 1466], "top": ["1227i", 991, 1111], "end": [750, 881, 3468]}, "zero_point_energy_to_add_eV": {"barrier": {"H": -0.068, "D": -0.048}, "reverse_barrier": {"H": -0.186, "D": -0.131}, "reaction_energy": {"H": 0.118, "D": 0.084}}}, "rates": {"about": "Estimates as (kT/h) exp(−barrier/kT), with any zero-point term above, and with no entropy or tunnelling. They are for atoms that already lie as at that end, so the supply of a reactant isn't in them. A barrier under 0.15 eV has none, nor has a path with no top between its ends, or an end that is held or that lies over a dip. The isotope ratio is from the harmonic partition functions of the modes above. An error of 0.1 eV is a factor of 18 at 125 °C, and of 6 at 400 °C.", "forward at 125 °C": {"log10_per_second": {"HSE06": -0.5, "HISS": -3.4, "r²SCAN": 0.2}, "spread_in_decades": 3.6, "rate_over_that_with_D_for_every_moving_H": 1.9}, "forward at 400 °C": {"log10_per_second": {"HSE06": 5.2, "HISS": 3.5, "r²SCAN": 5.6}, "spread_in_decades": 2.1, "rate_over_that_with_D_for_every_moving_H": 1.6}, "reverse at 125 °C": {"log10_per_second": {"HSE06": 1.2, "HISS": -0.9, "r²SCAN": 3.1}, "spread_in_decades": 4.0, "rate_over_that_with_D_for_every_moving_H": 5.2}, "reverse at 400 °C": {"log10_per_second": {"HSE06": 6.2, "HISS": 5.0, "r²SCAN": 7.4}, "spread_in_decades": 2.4, "rate_over_that_with_D_for_every_moving_H": 2.8}}, "electrons_in_HSE06": {"gap of amorphous InGa₃Zn₂O₈, eV": 2.86, "start": {"iao_charges": {"H261": -0.16, "Ga17": 0.99, "Ga9": 1.01, "In25": 1.23, "O118": -0.92}, "localised orbitals over the valence edge of amorphous InGa₃Zn₂O₈": [{"eV": 4.95, "spin": "both", "filling": 0.0, "largest_shares": {"Ga9": 0.08, "H261": 0.08, "Ga17": 0.06, "O83": 0.03}}]}, "top": {"iao_charges": {"H261": 0.14, "Ga17": 0.83, "Ga9": 0.84, "In25": 1.23, "O118": -0.85}, "localised orbitals over the valence edge of amorphous InGa₃Zn₂O₈": [{"eV": 4.97, "spin": "both", "filling": 0.0, "largest_shares": {"Ga17": 0.12, "H261": 0.06, "Ga9": 0.05, "O121": 0.03}}]}, "end": {"iao_charges": {"H261": 0.38, "Ga17": 0.66, "Ga9": 0.74, "In25": 1.21, "O118": -0.75}, "localised orbitals over the valence edge of amorphous InGa₃Zn₂O₈": [{"eV": 0.22, "spin": "both", "filling": 1.0, "largest_shares": {"Ga17": 0.17, "Ga9": 0.13, "O250": 0.1, "O76": 0.05}}]}}, "ends_in_HSE06": {"start": [{"atom": "H261", "bonds_angstrom": {"Ga17": 1.697, "Ga9": 1.782}, "bond_angles_degrees": [125.2]}, {"atom": "Ga17", "bonds_angstrom": {"H261": 1.697, "O121": 1.804, "O236": 1.81, "O122": 1.846}, "bond_angles_degrees": [100.3, 103.0, 103.2, 109.2, 115.9, 125.9]}, {"atom": "Ga9", "bonds_angstrom": {"H261": 1.782, "O132": 1.795, "O250": 1.818, "O83": 1.843}, "bond_angles_degrees": [98.1, 100.6, 104.3, 113.6, 117.6, 122.1]}, {"atom": "In25", "bonds_angstrom": {"O245": 2.024, "O66": 2.051, "O240": 2.104, "O69": 2.118, "O220": 2.482}}, {"atom": "O118", "bonds_angstrom": {"Ga16": 1.794, "Ga6": 1.888, "Zn56": 1.945}, "bond_angles_degrees": [111.9, 116.3, 120.3]}], "end": [{"atom": "H261", "bonds_angstrom": {"O118": 0.969}}, {"atom": "Ga17", "bonds_angstrom": {"O121": 1.878, "O236": 1.881, "O122": 1.917, "Ga9": 2.572}, "bond_angles_degrees": [86.0, 93.4, 105.9, 106.0, 107.0, 151.9]}, {"atom": "Ga9", "bonds_angstrom": {"O132": 1.833, "O250": 1.891, "O83": 1.92, "Ga17": 2.572}, "bond_angles_degrees": [82.7, 93.3, 108.1, 111.0, 122.3, 136.7]}, {"atom": "In25", "bonds_angstrom": {"O245": 2.019, "O66": 2.034, "O240": 2.11, "O69": 2.132, "O220": 2.47}}, {"atom": "O118", "bonds_angstrom": {"H261": 0.969, "Ga16": 1.919, "Ga6": 2.046, "Zn56": 2.162}, "bond_angles_degrees": [95.8, 104.8, 106.1, 111.3, 116.6, 118.7]}]}, "near_atoms_in_HSE06_angstrom": {"start": {"H261": [0.58, 0.59, 0.75], "O118": [-0.95, -0.89, -1.12], "Ga9": [-0.35, 0.05, 2.18], "Ga17": [2.17, 0.14, 0.39], "Ga16": [0.16, -2.21, -0.6], "O122": [1.98, -1.52, -0.39], "Zn56": [-2.56, -0.84, -0.03], "O260": [-0.5, -2.8, 0.99], "O116": [-2.94, 1.09, -0.16], "Ga6": [-1.03, -0.54, -2.97], "O245": [1.17, 2.62, -1.29], "O250": [0.9, -1.06, 2.89], "O234": [0.79, -0.05, -3.23], "In25": [-0.81, 3.06, -1.22], "O236": [3.29, 1.0, -0.74], "O240": [-1.42, 1.68, -2.68], "O132": [-0.59, 1.55, 3.14], "O121": [3.15, 0.18, 1.9], "O66": [-1.61, 3.53, 0.61], "O93": [-3.24, -0.58, -2.78], "O203": [-0.83, -2.33, -3.6], "Ga19": [2.31, -0.31, 3.97], "Ga14": [4.83, 1.91, 0.03], "O220": [-3.16, 3.73, -1.65], "Ga4": [-3.23, 4.29, 0.12], "O69": [-0.65, 4.97, -2.12], "O115": [-4.54, 3.18, 0.84]}, "top, those over 0.1 Å from the start": {"H261": [0.0, 0.0, 0.0], "O118": [-0.78, -0.74, -0.96], "Ga9": [-0.28, 0.07, 2.0], "Ga17": [2.0, 0.12, 0.37], "O236": [3.21, 0.94, -0.76], "O93": [-3.15, -0.56, -2.71], "O203": [-0.87, -2.26, -3.54], "Ga14": [4.73, 1.81, 0.04]}, "end, those over 0.1 Å from the start": {"H261": [-0.5, -0.08, -0.71], "Ga9": [-0.13, 0.11, 2.01], "Ga17": [1.89, 0.13, 0.42], "Ga16": [0.21, -2.34, -0.54], "Zn56": [-2.69, -0.77, 0.15], "O116": [-2.79, 1.17, -0.1], "Ga6": [-1.15, -0.48, -3.06], "O245": [1.14, 2.88, -1.48], "O250": [0.96, -1.08, 2.99], "O234": [0.68, 0.02, -3.26], "O236": [2.96, 0.95, -0.9], "O121": [3.41, 0.23, 1.51], "O66": [-1.48, 3.7, 0.57], "Ga19": [2.32, -0.38, 4.1], "Ga14": [4.49, 1.4, 0.21], "Ga4": [-3.15, 4.4, 0.12], "O69": [-0.75, 4.96, -2.18], "O115": [-4.31, 3.34, 1.04]}}, "other_routes_in_r²SCAN": ["Its top lies 0.06 eV over the given one's."], "run_times": ["r²SCAN relaxation in our DFT code (260 atoms): 227 s on 16 vCPUs (AMD EPYC).", "r²SCAN single point with a search for lower states in our DFT code, 4 runs (260 atoms): 201 to 315 s each on 32 vCPUs (AMD EPYC).", "sketches of the reaction's routes from a model of springs: 4 s on 2 vCPUs (AMD EPYC).", "searches for saddles and their ends with a learned potential, and not DFT (260 atoms): 74 s on one shared H100.", "r²SCAN single point in our DFT code, 4 runs (260 atoms): 77 to 123 s each on 16 vCPUs (AMD EPYC).", "r²SCAN relaxation of a reaction's end in our DFT code, 4 runs (260 atoms): 208 to 289 s each on 16 vCPUs (AMD EPYC).", "r²SCAN elastic band in our DFT code, 2 runs (260 atoms): 744 to 880 s each on 32 vCPUs (AMD EPYC).", "HSE06 relaxation in our DFT code (260 atoms): 405 s on 32 vCPUs (AMD EPYC).", "HSE06 single point with a search for lower states in our DFT code (260 atoms): 1,134 s on 32 vCPUs (AMD EPYC).", "HSE06 relaxation of a reaction's end in our DFT code (260 atoms): 20 s on one H100.", "HSE06 relaxation of a reaction's end in our DFT code (260 atoms): 30 s on one H200.", "HSE06 elastic band in our DFT code (260 atoms): 132 s on one H100.", "HSE06 single point with a search for lower states in our DFT code (260 atoms): 67 s on one H200.", "HSE06 single point with a search for lower states in our DFT code, 2 runs (260 atoms): 63 to 66 s each on one H100.", "HISS single point with a search for lower states in our DFT code, 2 runs (260 atoms): 85 to 94 s each on one H100.", "HISS single point with a search for lower states in our DFT code (260 atoms): 1,857 s on 32 vCPUs (Intel Xeon).", "HISS single point with a search for lower states in our DFT code (260 atoms): 78 s on one H200.", "r²SCAN displacements of hydrogen in our DFT code, 3 runs (260 atoms): 300 to 399 s each on 16 vCPUs (AMD EPYC, Intel Xeon)."]}